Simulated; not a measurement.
{"formula": "Y3SnCN", "space_group": "P-3m1", "property": "magnetic ground state among collinear orders", "method": {"name": "r²SCAN", "program": "dft", "known_error": "On metals with no moment on V to Ni or in an f shell in our tests, it told rightly whether a magnet has a net moment or is an antiferromagnet in 4 of 7, gave moments to 7 of 18 that have no magnetic order, and made weak magnets' moments several times too large. Its competing phases and elements may have used any of our builds. Put on one zero, their energies agreed within 0.13 meV per atom in nine of ten, but about one magnetic run in fifty ended in another state."}, "notes": ["The moments are spins alone, and a site's is that within a sphere whose radius is about 0.4 of its atom's shortest bond.", "The values with spin–orbit coupling rest on a further run, with no atom moved and the spins started along c. All the others leave it out."], "caution": "Some of these results are doubtful; see the notes after them.", "values": {"magnetic_order": "ferromagnetic", "kind_of_order_is_decided_in_this_method": false, "net_moment_μB_per_formula_unit": 0.24, "magnetisation_T": 0.024, "site_moments_μB": {"C": 0.18}, "spin_polarisation_at_fermi_level_percent": -47, "with_spin_orbit": {"sizes_of_spin_moments_μB": {"C": 0.17}, "net_spin_moment_μB_per_formula_unit": 0.22}, "without_it_on_the_same_k_points": {"sizes_of_spin_moments_μB": {"C": 0.17}, "net_spin_moment_μB_per_formula_unit": 0.23}, "list_of_orders": [{"order": "spins opposed in all of the C–C pairs at 18.48 Å", "energy_meV_per_magnetic_atom": -0.1}, {"order": "parallel spins", "energy_meV_per_magnetic_atom": 0}, {"order": "no moments", "energy_meV_per_magnetic_atom": 7.7}]}, "structure": {"cell": {"a": 3.557, "c": 21.522}, "sites": [["Y", "1a", 0, 0, 0], ["Y", "1b", 0, 0, 0.5], ["Y", "2d", "1/3", "2/3", 0.1253], ["Y", "2d", "1/3", "2/3", 0.3691], ["Sn", "2c", 0, 0, 0.2435], ["C", "2d", "1/3", "2/3", 0.5733], ["N", "2d", "1/3", "2/3", 0.933]], "relaxed_in": "r²SCAN", "starting_structure": "a calculated one from the Open Quantum Materials Database"}, "ground_state": {"method": "r²SCAN", "program": "dft", "energy_above_hull_meV_per_atom": 118}, "notes_on_the_results": {"notes": ["By their coarse meshes of k-points, the list's energies can be several meV off.", "The polarisation is averaged over about 0.1 eV, and is negative since it favours the minority spin.", "The magnetic order is undecided, since the lowest states are too close to rank with confidence. The values are for one of them. DFT often gives a metal weak moments that the real one lacks, so this one's may not be real.", "This is the lowest state found from 11 collinear starts. The list's distances and energies, per C, are from rougher runs with fewer k-points, on the structure relaxed from parallel spins. With the full k-points, and relaxed only where that promised a gain, the best other state lies within 0.1 meV per C of it."]}}